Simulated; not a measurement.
{"title": "First ligand exchange, on α-cristobalite SiO₂(101) with 4.9 single silanols per nm²: GeI₄ binds at O–H and loses I as HI", "sort": "first ligand exchange", "process": "Steps of this sort occur in a precursor's half-cycle of atomic layer deposition. These molecules and this surface are one of many combinations that were calculated for comparison, and need not be a working process.", "equation": "O–H* + GeI₄ → O–GeI₃* + HI", "notation": "A star marks what is bound to the surface.", "surface": "α-cristobalite SiO₂(101) with 4.9 single silanols per nm²", "molecules": ["GeI₄, germanium tetraiodide", "HI, hydrogen iodide"], "series": [{"series": "on several surfaces: GeI₄ binds at X–H and loses I as HI", "what_changes": "the surface", "here": "α-cristobalite SiO₂(101) with 4.9 single silanols per nm²"}, {"series": "on α-cristobalite SiO₂(101) with 4.9 single silanols per nm²: MI₄ binds at O–H and loses I as HI", "what_changes": "the central atom M", "here": "Ge"}, {"series": "on α-cristobalite SiO₂(101) with 4.9 single silanols per nm²: GeL₄ binds at O–H and loses L as HL", "what_changes": "the ligand L", "here": "I"}], "method": {"slab": "The slab was cut from the bulk crystal, with two sheets of tetrahedra. Its lowest layers are held at the bulk's places, and their cut bonds are capped with H. Its top was annealed with the learned potential PET-MAD-S 1.6, and r²SCAN+rVV10 then chose among several forms. The cell has r²SCAN+rVV10's own lattice constants. For this record DFT relaxed all but the 40 held atoms of the slab's 112 (Si₃₂H₁₆O₆₄), in a periodic cell of 12.86 by 12.86 Å at 99° (1.63 nm²) that is 27.5 Å high. Any DFT that went into making the slab beforehand, as for its lattice constants, was done in our DFT code, another plane-wave PAW code.", "dft": "Plane-wave PAW DFT in VASP 6.6.1, with a cutoff of 500 eV, the Γ point alone, Gaussian smearing of 0.01 eV and a dipole correction. Each gas is one molecule in a box, at the same cutoff. The PAW datasets are VASP's Ge_d, H_GW, I, O_GW_new and Si, whose projectors are applied in real space on slabs. Structures were converged on r²SCAN+rVV10's own forces, to 0.03 eV/Å unless a doubt says otherwise, by our optimiser, in which a learned potential only chooses the next point. Each energy is then a single point from a fresh start, with its total moment held at a whole number. Where a closed shell on a slab had orbitals that polarise easily, or a narrow gap, a start with opposed moments was tried too, and a triplet if that won, if the gap was narrow or, in r²SCAN+rVV10, if one atom had filled and empty levels close together. A molecule with a small gap was tried at other total moments. Other methods began from r²SCAN+rVV10's moments, and on a slab kept an open shell's total. The lowest state is given, and that search can miss a lower one. The values in HSE06-D3(BJ), rev-vdW-DF2 and RPBE are such single points on r²SCAN+rVV10's structures, and not those methods' own minima or saddles. RPBE has no dispersion term, so can put a state that dispersion binds, as it does a large adsorbed molecule, far too high. Short launches in RPBE start each run, seed its spins, and print the charges of r²SCAN+rVV10's orbitals, which they then hold still. Their energies and forces, of which VASP can warn, aren't used.", "search": "Paths were searched with the potential PET-MAD (PET-MAD-S 1.6, learned from r²SCAN without spin), with D3(BJ) added. From 8 choices of reacting atoms it relaxed 293 poses with the bonds half made, tried to climb from 19 of them to saddles, and drove the bonds from 30 other starts, and found 37 paths, repeats included. The choices were of these sorts: at an OH bonded to one Si, with that group's own hydrogen; at an OH bonded to one Si, whose proton is passed on by an OH bonded to one Si. A second learned potential made 133 further searches for saddles and relaxed 200 poses of the adsorbed gas. 8 of the lowest paths were then tried in DFT. The record gives one that runs downhill from the gas if there is one, and otherwise the lowest, preferring those without side reactions. Each saddle has a negative curvature in DFT, and was followed down on both sides. A lower path, or another reaction altogether, may exist. Any barrier between the gas and the path's start wasn't searched for in DFT.", "clusters": "A value “on a cluster” is the slab's in HSE06-D3(BJ), plus the named method's less HSE06-D3(BJ)'s on H4GeI4OSi, which is cut from each structure around the reacting atoms, with H on its 3 cut bonds. A gas is its own cluster. Those runs are PySCF's, all-electron and scalar-relativistic (X2C), with density fitting and no counterpoise correction. The functionals are in x2c-TZVPPall with added diffuse functions, and the VV10 and rVV10 terms are evaluated on densities that were converged without them. CCSD(T) is on restricted Hartree–Fock orbitals in x2c-TZVPPall, with a frozen core, and without the empty natural orbitals that MP2 and HSE06 hardly fill. MP2 adds those orbitals and the step to x2c-QZVPPall with diffuse functions, without extrapolating. Whatever the cluster leaves out, such as most of a molecule's binding by dispersion, stays the hybrid's. As a test of the cut, the change from r²SCAN+rVV10 to HSE06-D3(BJ) in the barrier differs by 0.04 eV between cluster and slab, or 3% of that value. In six other cases, ωB97M-V's values on a cluster lay a mean 0.07 eV (6%) from its values on the whole slab in our DFT code, mostly binding more, and 0.19 eV (25%) for one adsorption.", "zero_point_terms": "They are harmonic, from the vibrations of 8 atoms at and around the reacting bonds, with all the others held. Each is for r²SCAN+rVV10's own states, and needn't suit a method whose value is between others. DFT's are from central differences of 0.03 Å, which soften the turning of an X–H, so that a free H₂'s or HF's reads up to about 200i cm⁻¹. "}, "known_errors": ["This sort of step missed our check against measurements. Against 4 measured apparent activation energies, of silanes with silica's OH and of water with Al–CH₃, with zero-point terms added, r²SCAN+rVV10 was off by 0.27 eV on average (31% of their mean size), and too low in 2. On the same structures the error was 0.26 eV (30%) in HSE06-D3(BJ), 0.28 eV (33%) in rev-vdW-DF2, 0.48 eV (56%) in RPBE. Of 5 differences over 0.3 eV between those cases, r²SCAN+rVV10 had the right sign in 3, and was off by 0.45 eV (55%) on average. One reference was measured in supercritical CO₂, and one is our slope through two measured rates. No barrier of a metal precursor, or on a nitride, was checked. As a rough test of energies, one molecule's ligand exchanges in r²SCAN+rVV10 released this share of a whole cycle's measured heat, which includes the film's condensation: 72% for Al₂O₃. These checks, and any counts of repeated searches, are from calculations in our DFT code, another code. On our DFT code's structures for 81 cases, VASP's barriers and energies differed from that code's by a mean 0.016 eV in r²SCAN+rVV10 (1.4% of their mean size), by 0.009 eV or less in HSE06-D3(BJ) and RPBE (under 1%), and by 0.031 eV in rev-vdW-DF2 (3%). In the 38 quickest of 64 cases that were repeated whole, r²SCAN+rVV10's values differed by a median 0.013 eV (1%). But three of those searches ended with another path or site, and had values up to fourfold, or 1.5 eV, apart.", "In 97 random steps of this kind, searched with one potential, a second search with twice the tries found a path more than 0.1 eV lower, or one with no barrier, in 16, where barriers averaged 0.9 eV. Three slower ones hadn't ended, and neither search can find a mechanism that wasn't among its routes.", "In our DFT code, a finer k-mesh moved barriers and reaction energies by under 0.01 eV on average (under 1%), and by 0.17 eV at most.", "Energies are electronic ones, extrapolated to no smearing, with no zero-point, thermal or entropy terms and no spin–orbit coupling. They hold for this slab and coverage, and the slab's size wasn't varied for this case."], "reacting_bonds": {"site_and_mechanism": "at an OH bonded to one Si, with that group's own hydrogen", "bonds_to_form": ["H109–I115", "Ge113–O105"], "bonds_to_break": ["O105–H109", "Ge113–I115"]}, "outcome": "Two saddles were found on the path.", "values": [{"quantity": "barrier", "definition": "The energy of saddle 1 less that of the adsorbed complex. It's the path's largest rise from a minimum to a later saddle. The path itself starts 0.22 eV above the latter, and no barrier between those two was calculated. In RPBE, another of the path's saddles or minima gives a larger value, which is the one given.", "eV": {"r²SCAN+rVV10": 1.14, "CCSD(T) on a cluster": 1.26, "HSE06-D3(BJ)": 1.14, "rev-vdW-DF2": 1.11, "RPBE": 1.4, "ωB97M-V on a cluster": 1.17}, "agreement": "The slab's 3 methods with dispersion span 0.03 eV, or 3% of r²SCAN+rVV10's value.", "zero_point_term_to_add_eV": {"r²SCAN+rVV10": -0.01}}, {"quantity": "saddle's energy from the gas", "definition": "The energy of saddle 1 less that of the reactants apart. It's negative where the saddle lies below the gas's level. In RPBE, another of the path's saddles or minima gives a larger value, which is the one given.", "eV": {"r²SCAN+rVV10": 0.47, "CCSD(T) on a cluster": 0.38, "HSE06-D3(BJ)": 0.22, "rev-vdW-DF2": 0.49, "RPBE": 1.72, "ωB97M-V on a cluster": 0.27}, "agreement": "The slab's 3 methods with dispersion agree on the sign, and span 0.27 eV, or 57% of r²SCAN+rVV10's value. RPBE, without dispersion, has the same sign as r²SCAN+rVV10.", "zero_point_term_to_add_eV": {"r²SCAN+rVV10": 0.0}}, {"quantity": "reverse barrier", "definition": "The energy of saddle 1 less that of the path's end. It's the largest such rise on the way back from the path's end. In RPBE, another of the path's saddles or minima gives a larger value, which is the one given.", "eV": {"r²SCAN+rVV10": 0.54, "CCSD(T) on a cluster": 0.77, "HSE06-D3(BJ)": 0.53, "rev-vdW-DF2": 0.5, "RPBE": 0.92, "ωB97M-V on a cluster": 0.63}, "agreement": "The slab's 3 methods with dispersion span 0.04 eV, or 7% of r²SCAN+rVV10's value.", "zero_point_term_to_add_eV": {"r²SCAN+rVV10": 0.11}}, {"quantity": "largest rise", "definition": "Each method's own largest rise from one state to a later one, between the reactants and the products, among the states that it calculated. In r²SCAN+rVV10 it's from the adsorbed complex to saddle 1.", "eV": {"r²SCAN+rVV10": 1.14, "CCSD(T) on a cluster": 1.26, "HSE06-D3(BJ)": 1.14, "rev-vdW-DF2": 1.11, "RPBE": 1.72, "ωB97M-V on a cluster": 1.17}, "agreement": "The slab's 3 methods with dispersion span 0.03 eV, or 3% of r²SCAN+rVV10's value.", "zero_point_term_to_add_eV": {"r²SCAN+rVV10": -0.01}}, {"quantity": "adsorption energy", "definition": "The energy of the adsorbed complex less that of the reactants apart. It's negative where the gas binds, before it reacts. Places near the reacting sites were searched, and DFT also began from the lowest pose of a separate search over the whole face.", "eV": {"r²SCAN+rVV10": -0.67, "CCSD(T) on a cluster": -0.87, "HSE06-D3(BJ)": -0.93, "rev-vdW-DF2": -0.63, "RPBE": 0.32, "ωB97M-V on a cluster": -0.9}, "agreement": "The slab's 3 methods with dispersion agree on the sign, and span 0.30 eV, or 45% of r²SCAN+rVV10's value. RPBE, without dispersion, has the opposite sign to r²SCAN+rVV10.", "zero_point_term_to_add_eV": {"r²SCAN+rVV10": 0.01}}, {"quantity": "reaction energy", "definition": "The energy of the products apart less that of the reactants apart. It's negative where the step releases energy. The surface after was relaxed from this path's end, and may not be in its lowest form.", "eV": {"r²SCAN+rVV10": 0.21, "CCSD(T) on a cluster": -0.1, "HSE06-D3(BJ)": 0.04, "rev-vdW-DF2": 0.27, "RPBE": 0.73, "ωB97M-V on a cluster": -0.07}, "agreement": "The slab's 3 methods with dispersion agree on the sign, and span 0.23 eV, or 110% of r²SCAN+rVV10's value. RPBE, without dispersion, has the same sign as r²SCAN+rVV10. CCSD(T) on a cluster has the opposite sign to r²SCAN+rVV10. ωB97M-V on a cluster has the opposite sign to r²SCAN+rVV10.", "zero_point_term_to_add_eV": {"r²SCAN+rVV10": -0.14}}, {"quantity": "reaction energy to the lowest product found", "definition": "The same equation's energy, to the lowest product of a separate search over sites and conformers, which a learned potential proposed and DFT relaxed. No path to that product was calculated. This case's series take this value. Its route or site, before it relaxed: at an OH bonded to one Si, whose proton is passed on by an OH bonded to one Si. In it O98 is bonded to Si74 and Ge113; H102 is bonded to O105; O105 is bonded to H102 and Si81; Ge113 is bonded to O98, I115, I117 and I116. It's the lower of the two in r²SCAN+rVV10, but in RPBE the product of the plain reaction energy lies lower.", "eV": {"r²SCAN+rVV10": 0.09, "HSE06-D3(BJ)": -0.07, "rev-vdW-DF2": 0.16, "RPBE": 0.76}, "agreement": "The slab's 3 methods with dispersion disagree on the sign, and span 0.23 eV. RPBE, without dispersion, has the same sign as r²SCAN+rVV10."}, {"quantity": "reaction energy before anything leaves", "definition": "The energy of the path's end less that of the reactants apart.", "eV": {"r²SCAN+rVV10": -0.07, "CCSD(T) on a cluster": -0.38, "HSE06-D3(BJ)": -0.31, "rev-vdW-DF2": -0.01, "RPBE": 0.8, "ωB97M-V on a cluster": -0.36}, "agreement": "The slab's 3 methods with dispersion agree on the sign, and span 0.30 eV. RPBE, without dispersion, has the opposite sign to r²SCAN+rVV10.", "zero_point_term_to_add_eV": {"r²SCAN+rVV10": -0.11}}, {"quantity": "desorption energy of what leaves", "definition": "The energy of the products apart less that of the path's end. It includes the surface's relaxation afterwards, and no barrier to it was searched for.", "eV": {"r²SCAN+rVV10": 0.28, "CCSD(T) on a cluster": 0.29, "HSE06-D3(BJ)": 0.36, "rev-vdW-DF2": 0.28, "RPBE": -0.07, "ωB97M-V on a cluster": 0.29}, "agreement": "The slab's 3 methods with dispersion agree on the sign, and span 0.08 eV, or 29% of r²SCAN+rVV10's value. RPBE, without dispersion, has the opposite sign to r²SCAN+rVV10.", "zero_point_term_to_add_eV": {"r²SCAN+rVV10": -0.03}}], "rate_constants": {"about": "log₁₀ of rates in s⁻¹ over one saddle at one site, by harmonic transition-state theory. Each takes its method's energies, and r²SCAN+rVV10's quantum vibrations of the atoms that the zero-point terms cover, with those under 50 cm⁻¹ raised to that. The spread is that of the methods with dispersion. It isn't the whole error, since tunnelling, other paths, anharmonic motion and the other atoms' entropy are left out. None is given where a barrier is too low for the theory, or from a molecule that the method binds by under 3kT. They haven't been checked against measurements, and aren't rates of growth or etching.", "tables": [{"of": "From the gas over saddle 1. It's for a free site and an ideal gas at 1 Torr, and holds while adsorbed molecules mostly desorb again. None is given where they would mostly fill the site. In RPBE another saddle or minimum gives a larger rise, so there the step is probably slower.", "rates": [{"celsius": 100, "log10_per_second": {"r²SCAN+rVV10": -7.9, "CCSD(T) on a cluster": -6.8, "HSE06-D3(BJ)": -4.5, "rev-vdW-DF2": -8.2, "RPBE": -24.0, "ωB97M-V on a cluster": -5.2}, "spread_in_decades": 3.7}, {"celsius": 200, "log10_per_second": {"r²SCAN+rVV10": -6.5, "CCSD(T) on a cluster": -5.6, "HSE06-D3(BJ)": -3.8, "rev-vdW-DF2": -6.7, "RPBE": -19.1, "ωB97M-V on a cluster": -4.3}, "spread_in_decades": 2.9}, {"celsius": 300, "log10_per_second": {"r²SCAN+rVV10": -5.5, "CCSD(T) on a cluster": -4.7, "HSE06-D3(BJ)": -3.3, "rev-vdW-DF2": -5.6, "RPBE": -15.9, "ωB97M-V on a cluster": -3.7}, "spread_in_decades": 2.3}, {"celsius": 400, "log10_per_second": {"r²SCAN+rVV10": -4.8, "CCSD(T) on a cluster": -4.1, "HSE06-D3(BJ)": -2.9, "rev-vdW-DF2": -4.9, "RPBE": -13.7, "ωB97M-V on a cluster": -3.2}, "spread_in_decades": 2.0}]}, {"of": "From the adsorbed complex over saddle 1. The molecule can desorb instead, so this doesn't rank gases by how readily they react. In RPBE another saddle or minimum gives a larger rise, so there the step is probably slower.", "rates": [{"celsius": 100, "log10_per_second": {"r²SCAN+rVV10": -3.2, "CCSD(T) on a cluster": -4.7, "HSE06-D3(BJ)": -3.2, "rev-vdW-DF2": -2.8, "RPBE": null, "ωB97M-V on a cluster": -3.6}, "spread_in_decades": 1.9}, {"celsius": 200, "log10_per_second": {"r²SCAN+rVV10": 0.0, "CCSD(T) on a cluster": -1.2, "HSE06-D3(BJ)": 0.0, "rev-vdW-DF2": 0.3, "RPBE": null, "ωB97M-V on a cluster": -0.3}, "spread_in_decades": 1.5}, {"celsius": 300, "log10_per_second": {"r²SCAN+rVV10": 2.1, "CCSD(T) on a cluster": 1.0, "HSE06-D3(BJ)": 2.0, "rev-vdW-DF2": 2.3, "RPBE": null, "ωB97M-V on a cluster": 1.8}, "spread_in_decades": 1.3}, {"celsius": 400, "log10_per_second": {"r²SCAN+rVV10": 3.5, "CCSD(T) on a cluster": 2.6, "HSE06-D3(BJ)": 3.5, "rev-vdW-DF2": 3.7, "RPBE": null, "ωB97M-V on a cluster": 3.3}, "spread_in_decades": 1.1}]}, {"of": "Backwards from the path's end over saddle 1. The molecule can desorb instead, so this doesn't rank gases by how readily they react. In RPBE another saddle or minimum gives a larger rise, so there the step is probably slower.", "rates": [{"celsius": 100, "log10_per_second": {"r²SCAN+rVV10": 2.8, "CCSD(T) on a cluster": -0.3, "HSE06-D3(BJ)": 2.8, "rev-vdW-DF2": 3.3, "RPBE": null, "ωB97M-V on a cluster": 1.5}, "spread_in_decades": 3.6}, {"celsius": 200, "log10_per_second": {"r²SCAN+rVV10": 4.6, "CCSD(T) on a cluster": 2.1, "HSE06-D3(BJ)": 4.6, "rev-vdW-DF2": 5.0, "RPBE": null, "ωB97M-V on a cluster": 3.6}, "spread_in_decades": 2.9}, {"celsius": 300, "log10_per_second": {"r²SCAN+rVV10": 5.7, "CCSD(T) on a cluster": 3.7, "HSE06-D3(BJ)": 5.7, "rev-vdW-DF2": 6.1, "RPBE": null, "ωB97M-V on a cluster": 4.9}, "spread_in_decades": 2.4}, {"celsius": 400, "log10_per_second": {"r²SCAN+rVV10": 6.5, "CCSD(T) on a cluster": 4.8, "HSE06-D3(BJ)": 6.5, "rev-vdW-DF2": 6.8, "RPBE": null, "ωB97M-V on a cluster": 5.8}, "spread_in_decades": 2.0}]}]}, "notes": ["The first search's path had its top at +0.58 eV from the reactants apart in r²SCAN+rVV10, and a saddle at which none of the step's bonds was clearly changing. So the search was repeated from another seed. This record gives the second path. The first's last energy is +0.15 eV.", "HSE06-D3(BJ)'s exact exchange is on VASP's coarser grid (PRECFOCK = Fast). "], "states": {"about": "All of these are r²SCAN+rVV10's, unless a key names another method. An atom's number is its place in the cell, and a bonded neighbour is any atom within about 1.3 times the sum of the covalent radii, which at a saddle can be a mere contact. Energies count from the surface before the step, with any arriving gas far away. An imaginary wavenumber is from DFT's curvature along a direction that the optimiser's model gave, so its size is roughly a lower limit. Stiff vibrations are the harmonic ones above 1300 cm⁻¹, of the atoms around the reacting bonds alone. A slab's gap and edges are those of the whole thin slab at its k-points, surface states and underside included, so they aren't the material's own. Where a molecule has no bound empty level, its LUMO is a state of its box. The dipole is the whole cell's, and is positive where its positive end is on top. Bader's charges are from VASP's smooth valence density, in basins that critic2 found, and in tests lay up to 0.23 e from those of our DFT code (about 6% of Si's, and 10% of H's). ", "in_order": [{"state": "the surface before the step", "is": "a minimum", "lengths_Å": {"O105–H109": 0.96}, "stiff_vibrations_per_cm": [3773], "bonded_neighbours_Å": {"O105": "H109 0.96, Si81 1.63", "H109": "O105 0.96"}, "bader_charges_e": {"O105": -1.49, "H109": 0.69}, "gap_eV": {"r²SCAN+rVV10": 6.71, "HSE06-D3(BJ)": 7.75}, "band_edges_from_the_vacuum_eV": {"r²SCAN+rVV10": {"highest_filled": -8.31, "lowest_empty": -1.6}, "HSE06-D3(BJ)": {"highest_filled": -9.2, "lowest_empty": -1.45}}, "dipole_e_Å": -0.1}, {"state": "the arriving gas", "is": "a molecule of GeI₄", "lengths_Å": {"Ge113–I115": 2.51}, "bonded_neighbours_Å": {"Ge113": "I116 2.51, I117 2.51, I115 2.51, I114 2.51", "I115": "Ge113 2.51"}, "bader_charges_e": {"Ge113": 0.95, "I115": -0.24}, "homo_lumo_gap_eV": {"r²SCAN+rVV10": 2.72, "HSE06-D3(BJ)": 3.45}}, {"state": "the adsorbed complex", "is": "a minimum off the path, the lowest that was found with the gas whole, which may lie at another site", "energy_eV": -0.67, "lengths_Å": {"Ge113–I115": 2.51, "I116–H103": 2.69, "I117–H104": 2.98}, "stiff_vibrations_per_cm": [3721], "bonded_neighbours_Å": {"H103": "O99 0.97", "H104": "O100 0.97", "Ge113": "I114 2.50, I115 2.51, I117 2.53, I116 2.54", "I115": "Ge113 2.51", "I116": "Ge113 2.54", "I117": "Ge113 2.53"}, "bader_charges_e": {"H103": 0.65, "H104": 0.64, "Ge113": 0.93, "I115": -0.23, "I116": -0.24, "I117": -0.22, "sum over the atoms from the gas": 0.09}, "gap_eV": {"r²SCAN+rVV10": 2.66, "HSE06-D3(BJ)": 3.41}, "dipole_e_Å": 0.15}, {"state": "the path's start", "is": "a minimum", "energy_eV": -0.45, "lengths_Å": {"H109–I115": 3.3, "Ge113–O105": 3.47, "O105–H109": 0.97, "Ge113–I115": 2.52}}, {"state": "saddle 1", "is": "a saddle", "energy_eV": 0.47, "lengths_Å": {"H109–I115": 2.42, "Ge113–O105": 2.01, "O105–H109": 1.0, "Ge113–I115": 3.13}, "angles_deg": {"O105–H109–I115": 134, "Ge113–I115–H109": 50, "H109–O105–Ge113": 103, "I115–Ge113–O105": 73}, "stiff_vibrations_per_cm": [3136], "bonded_neighbours_Å": {"O105": "H109 1.00, Si81 1.71, Ge113 2.01", "H109": "O105 1.00", "Ge113": "O105 2.01, I117 2.51, I116 2.52, I114 2.56, I115 3.13", "I115": "Ge113 3.13"}, "bader_charges_e": {"O105": -1.45, "H109": 0.68, "Ge113": 1.17, "I115": -0.55}, "gap_eV": {"r²SCAN+rVV10": 1.58, "HSE06-D3(BJ)": 2.27}, "dipole_e_Å": -0.08}, {"state": "intermediate 1", "is": "a minimum", "energy_eV": 0.35, "lengths_Å": {"H109–I115": 2.2, "Ge113–O105": 1.95, "O105–H109": 1.06, "Ge113–I115": 3.75}}, {"state": "saddle 2", "is": "a saddle", "energy_eV": 0.43, "lengths_Å": {"H109–I115": 1.85, "Ge113–O105": 1.87, "O105–H109": 1.32, "Ge113–I115": 3.74}, "angles_deg": {"O105–H109–I115": 166, "Ge113–I115–H109": 36, "H109–O105–Ge113": 101, "I115–Ge113–O105": 57}, "imaginary_wavenumber_per_cm": 648, "bonded_neighbours_Å": {"O105": "Si81 1.69, Ge113 1.87", "H109": "I115 1.85", "Ge113": "O105 1.87, I114 2.47, I117 2.49, I116 2.50", "I115": "H109 1.85"}, "bader_charges_e": {"O105": -1.38, "H109": 0.35, "Ge113": 1.25, "I115": -0.38}, "gap_eV": {"r²SCAN+rVV10": 2.55, "HSE06-D3(BJ)": 3.31}, "dipole_e_Å": 0.09}, {"state": "the path's end", "is": "a minimum", "energy_eV": -0.07, "lengths_Å": {"H109–I115": 1.63, "Ge113–O105": 1.76, "O105–H109": 4.26, "Ge113–I115": 5.16}, "stiff_vibrations_per_cm": [2135], "bonded_neighbours_Å": {"O105": "Si81 1.64, Ge113 1.76", "H109": "I115 1.63", "Ge113": "O105 1.76, I114 2.50, I117 2.51, I116 2.52", "I115": "H109 1.63"}, "bader_charges_e": {"O105": -1.42, "H109": -0.01, "Ge113": 1.36, "I115": 0.01}, "gap_eV": {"r²SCAN+rVV10": 3.09, "HSE06-D3(BJ)": 3.85}, "dipole_e_Å": 0.26}, {"state": "the surface after the step", "is": "a minimum", "lengths_Å": {"Ge113–O105": 1.76}, "bonded_neighbours_Å": {"O105": "Si81 1.63, Ge113 1.76", "Ge113": "O105 1.76, I114 2.50, I116 2.51, I117 2.51"}, "bader_charges_e": {"O105": -1.43, "Ge113": 1.35}, "gap_eV": {"r²SCAN+rVV10": 3.13, "HSE06-D3(BJ)": 3.89}, "band_edges_from_the_vacuum_eV": {"r²SCAN+rVV10": {"highest_filled": -7.05, "lowest_empty": -3.92}, "HSE06-D3(BJ)": {"highest_filled": -7.52, "lowest_empty": -3.63}}, "dipole_e_Å": 0.21}, {"state": "the leaving gas", "is": "a molecule of HI", "lengths_Å": {"H109–I115": 1.61}, "stiff_vibrations_per_cm": [2340], "bonded_neighbours_Å": {"H109": "I115 1.61", "I115": "H109 1.61"}, "bader_charges_e": {"H109": -0.04, "I115": 0.04}, "homo_lumo_gap_eV": {"r²SCAN+rVV10": 5.61, "HSE06-D3(BJ)": 6.2}}]}, "structures": {"about": "Positions in Å of the reacting groups and the atoms that hold them, with the vacuum along +z. The slab is periodic in its plane, so two bonded atoms may be printed a cell apart. The minima and saddles are r²SCAN+rVV10's.", "the path's start": "Si81 5.02 12.17 12.72; O105 4.70 11.40 14.12; H109 4.92 10.46 14.16; Ge113 6.18 12.52 17.05; I114 4.81 14.35 16.01; I115 4.83 10.43 17.46; I116 7.01 13.35 19.28; I117 8.20 11.98 15.63", "saddle 1": "Si81 5.15 12.26 12.75; O105 5.04 11.70 14.36; H109 5.30 10.75 14.54; Ge113 5.64 12.64 16.04; I114 4.53 14.84 15.35; I115 6.52 9.65 16.32; I116 4.26 12.14 18.10; I117 8.06 13.25 15.97", "saddle 2": "Si81 5.19 12.30 12.86; O105 5.12 11.89 14.50; H109 5.65 10.79 15.01; Ge113 5.44 13.11 15.88; I114 4.44 15.28 15.28; I115 6.40 9.50 16.11; I116 4.18 12.23 17.84; I117 7.91 13.33 16.09", "the path's end": "Si81 5.08 12.25 12.76; O105 4.88 11.64 14.26; H109 5.74 8.75 17.27; Ge113 5.59 12.26 15.75; I114 5.19 14.72 15.89; I115 6.60 7.38 17.08; I116 4.28 11.04 17.54; I117 8.02 11.68 15.82"}, "run_times": ["search for the step's paths with the learned potential PET-MAD and D3(BJ), 2 runs (117 atoms): 3,792 to 4,890 s each on 16 vCPUs (AMD EPYC).", "first guesses at the step's saddles with the learned potential PET-MAD and D3(BJ), 2 runs (117 atoms): 241 to 468 s each on 16 vCPUs (AMD EPYC).", "searches for saddles and their ends with a learned potential, and not DFT, 6 runs (117 atoms): 13 to 252 s each on one shared H100.", "relaxations with a learned potential, and not DFT, 3 runs (115 to 117 atoms): 10 to 29 s each on one shared H100.", "checks of the proposed structures with the learned potential PET-MAD and D3(BJ), 3 runs (117 atoms): 48 to 282 s each on 8 vCPUs (AMD EPYC, Intel Xeon).", "search for the lowest product with the learned potential PET-MAD and D3(BJ) (117 atoms): 547 s on 16 vCPUs (AMD EPYC).", "single points of a molecule or a capped cluster in HSE06-D3(BJ), ωB97M-V, r²SCAN+rVV10, in a triple-zeta basis, in PySCF, 4 runs (2 to 9 atoms): 12 to 190 s each on 8 vCPUs (AMD EPYC, Intel Xeon).", "CCSD(T) of a molecule or a capped cluster in a triple-zeta basis, with MP2 in a quadruple-zeta one, in PySCF, 2 runs (2 to 6 atoms): 11 to 15 s each on 8 vCPUs (Intel Xeon).", "CCSD(T) of a molecule or a capped cluster in a triple-zeta basis, with MP2 in a quadruple-zeta one, in PySCF, 6 runs (5 to 11 atoms): 550 to 2,778 s each on 16 vCPUs (AMD EPYC, Intel Xeon).", "single points of a molecule or a capped cluster in HSE06-D3(BJ), ωB97M-V, r²SCAN+rVV10, in a triple-zeta basis, in PySCF, 4 runs (11 atoms): 120 to 138 s each on 16 vCPUs (AMD EPYC, Intel Xeon)."]}